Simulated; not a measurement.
{"material": "Ni(111) on CaSnO₃(001) (orthorhombic perovskite structure)", "family": "metal films on oxides and halides", "design": {"metal": "Ni(111)", "substrate": "CaSnO3(001)"}, "interface": "Ni(111) on CaSnO₃(001) (orthorhombic perovskite structure)", "metal_structure": "fcc", "model": "A clean film on a clean face, at 0 K. It is strained to a common cell with at least six of its atoms to a layer, and never to a smaller one or a multiple of that, even where the two lattices match, so it usually meets the face at many different sites. The work of adhesion is the work to part them, or twice the metal's surface energy if that is less. The contact angle follows from it by the Young–Dupré equation.", "method": "r²SCAN+rVV10 with PAW at 450 eV, in the DFT code. The learned potential PET-MAD searched for the face's reconstruction and the film's placing, and DFT relaxed the lowest that it found, with the ceramic's lower half held and the film's outer layers rigid. There is no dipole correction. Each material's crystal and surface energy, and an insulator's band edges, were calculated once beforehand, and aren't among this design's timed runs.", "check_against_measurements": {"summary": "The work of adhesion was compared with published wetting, mostly read at second hand (Harding 1970, Ogino 1973, Li 1992, Gladkikh 2015, and others). Nearly all is of liquid drops, whose works were divided by 0.78, the median ratio of the liquids' measured tensions to the calculated surface energies. On 46 pairs, changes were 0.73 J/m² off, against 0.84 for predicting none, but changes of substrate alone were no better than predicting none, and Fe, Co and Ni on silica came out about 1 J/m² too low. So the least change is supported only for a change of metal. A single contact angle, fitted to all pairs, does better, at 0.60. Pairs that reacted in the laboratory were left out, though some are allowed here, such as Ti on MgO. The angle was not scored, and the height and the barrier are unchecked. Three pairs that were found later, on Y₂O₃ and BaTiO₃, were missed by 0.4 to 0.6 J/m², and leave those figures nearly as they are. Only 16 of the listed crystals were compared, so the rest are unchecked, as are films of Sb, Bi and compounds.", "properties": {"work of adhesion": {"bar": "missed, with an error in a change of 0.73 J/m² where at most 0.45 was allowed, and 73% of signs right where 80% were needed", "least_change_taken_as_resolved": "0.8 J/m²"}}, "failed": {"a work of adhesion's change between two substrates": "an error in a change of 0.68 J/m², against a bar of 0.45 and 0.60 for predicting no change"}}, "known_limit": "The work to part is the strained film's, while the metal's surface energy is the unstrained one. The contact angle, the cap on the work of adhesion and any interface energy therefore mix the two, and may be biased where the strain changes the film's area by over 5%, as it does in this cell. The size of that bias wasn't calculated.", "warnings": ["To fit the cell, the film is strained by over 7% in one direction, far more than a thick film would hold. The work to part is that strained film's, while the metal's surface energy, which sets the contact angle and caps the work of adhesion, is the unstrained one.", "A barrier below about 1 eV may be no barrier at all, since r²SCAN's Fermi level stops near its own conduction edge, which lies up to 0.8 eV below HSE06's.", "The pair was screened for reactions by a potential with no spin, which can miss this metal's."], "caution": "Some of these results are doubtful; see the notes after them.", "work_of_adhesion_J_per_m2": 2.16, "work_to_part_J_per_m2": 2.16, "work_to_part_before_sides_relax_J_per_m2": 4.6, "work_to_part_by_PET_MAD_J_per_m2": 1.83, "given_back_as_sides_relax_J_per_m2": {"film": 0.09, "ceramic": 2.36}, "contact_angle_degrees": 97, "metal_surface_energy_J_per_m2": 2.47, "ceramic_surface_energy_mean_of_both_faces_J_per_m2": 1.63, "first_layer_above_highest_ceramic_atom_angstrom": 1.19, "first_layer_to_nearest_ceramic_atom": {"Ni–O": {"least_angstrom": 1.86, "mean_angstrom": 2.14, "film_atoms": 16, "film_atoms_near_the_least": 13, "near_means_within_angstrom": 0.35}, "Ni–Ca": {"least_angstrom": 2.78, "mean_angstrom": 3.3, "film_atoms": 16, "film_atoms_near_the_least": 7, "near_means_within_angstrom": 0.35}, "Ni–Sn": {"least_angstrom": 2.58, "mean_angstrom": 3.08, "film_atoms": 16, "film_atoms_near_the_least": 8, "near_means_within_angstrom": 0.35}}, "in_the_top_angstrom_of_a_cell_of_the_bare_face": "3 O, 2 Ca and 2 Sn", "area_angstrom2": 89.2, "film_principal_strains": [0.0978, -0.0234], "angle_as_laid_between_film_shortest_in_plane_bond_and_face_shortest_repeat_degrees": 11.2, "k_mesh": [3, 3, 1], "electron_barrier_with_HSE06_edges_eV": 0.61, "ceramic_HSE06_gap_on_its_mesh_eV": 4.28, "barrier_range_over_the_middle_atoms_eV": 0.69, "barrier_definition": "The bulk's HSE06 conduction edge, lined up on the electrostatic potential at the slab's middle atoms, less the slab's r²SCAN+rVV10 Fermi level. The range is the span of those atoms' line-ups. That span is between single sites of a thin, relaxed slab, and isn't the mean's error. In 173 test designs the innermost atoms alone moved the mean by at most about 0.25 eV.", "bulk_HSE06_and_r2SCAN_edges_seconds_on_16_CPUs": 194, "crystals": ["CaSnO₃ is indexed in Pnma, with a = 5.670 Å, b = 7.870 Å, c = 5.498 Å, as DFT relaxed it. It started from the Crystallography Open Database's entry 9015404, which PET-MAD relaxed first."], "structure_relaxed_by_PET_MAD": {"cell_angstrom": [[5.67, 7.87, 0.0], [-5.67, 7.87, 0.0], [0.0, 0.0, 28.541]], "elements": ["O", "O", "O", "O", "O", "O", "Ca", "Ca", "Sn", "Sn", "Sn", "Sn", "Ca", "Ca", "O", "O", "O", "O", "O", "O", "O", "O", "O", "O", "O", "O", "Ca", "Ca", "Sn", "Sn", "Sn", "Sn", "Ca", "Ca", "O", "O", "O", "O", "O", "O", "O", "O", "O", "O", "O", "O", "Ca", "Ca", "Sn", "Sn", "Sn", "Sn", "Ca", "Ca", "O", "O", "O", "O", "O", "O", "O", "O", "O", "O", "O", "O", "Ca", "Ca", "Sn", "Sn", "Sn", "Sn", "Ca", "Ca", "O", "O", "O", "O", "O", "O", "Ni", "Ni", "Ni", "Ni", "Ni", "Ni", "Ni", "Ni", "Ni", "Ni", "Ni", "Ni", "Ni", "Ni", "Ni", "Ni", "Ni", "Ni", "Ni", "Ni", "Ni", "Ni", "Ni", "Ni", "Ni", "Ni", "Ni", "Ni", "Ni", "Ni", "Ni", "Ni", "Ni", "Ni", "Ni", "Ni", "Ni", "Ni", "Ni", "Ni", "Ni", "Ni", "Ni", "Ni", "Ni", "Ni", "Ni", "Ni", "Ni", "Ni", "Ni", "Ni", "Ni", "Ni", "Ni", "Ni", "Ni", "Ni", "Ni", "Ni", "Ni", "Ni", "Ni", "Ni"], "positions_angstrom": [[-0.964, 11.722, 5.5], [-0.964, 3.852, 5.5], [-0.964, 7.945, 5.5], [4.706, 7.945, 5.5], [2.537, 5.898, 5.722], [-3.133, 5.898, 5.722], [0.12, 1.964, 6.239], [0.12, 9.834, 6.239], [-2.663, 7.784, 6.45], [3.008, 7.784, 6.45], [-2.663, 11.884, 6.45], [-2.663, 4.014, 6.45], [0.145, 13.769, 5.983], [0.145, 5.899, 5.983], [-3.16, 9.834, 6.548], [2.511, 9.834, 6.548], [1.186, 4.284, 7.424], [1.186, 12.154, 7.424], [1.186, 7.514, 7.425], [-4.485, 7.514, 7.425], [-1.792, 12.158, 8.237], [-1.792, 4.288, 8.237], [3.878, 7.512, 8.238], [-1.792, 7.512, 8.238], [-0.253, 9.835, 8.521], [-0.253, 1.965, 8.521], [2.519, 5.899, 9.153], [-3.151, 5.899, 9.153], [-5.653, 7.876, 9.113], [0.018, 7.876, 9.113], [0.017, 3.926, 9.112], [0.017, 11.796, 9.112], [-2.563, 9.836, 9.19], [3.108, 9.836, 9.19], [0.235, 5.901, 9.661], [0.235, 13.771, 9.661], [1.697, 3.507, 10.229], [1.697, 11.377, 10.229], [-3.973, 8.298, 10.229], [1.697, 8.298, 10.229], [-1.084, 11.407, 10.848], [-1.081, 3.523, 10.832], [-1.091, 8.275, 10.831], [4.607, 8.25, 10.868], [3.038, 5.914, 11.399], [-2.663, 5.892, 11.433], [0.29, 1.965, 11.847], [0.329, 9.84, 11.767], [-2.8, 7.891, 11.867], [2.878, 7.875, 11.898], [-2.788, 11.806, 11.917], [-2.793, 3.9, 11.861], [-0.209, 13.763, 12.004], [-0.211, 5.914, 11.988], [-3.076, 9.852, 12.416], [2.673, 9.822, 12.418], [1.252, 4.398, 13.167], [1.241, 12.074, 13.132], [1.216, 7.525, 13.122], [-4.417, 7.509, 13.205], [-1.588, 12.378, 13.526], [-1.571, 4.236, 13.53], [4.029, 7.549, 13.637], [-1.63, 7.43, 13.514], [-0.497, 9.839, 13.9], [0.001, 1.964, 14.178], [2.571, 5.959, 14.516], [-3.076, 5.826, 14.331], [-5.708, 7.836, 14.878], [-0.06, 8.01, 14.705], [0.032, 3.949, 14.79], [-0.115, 11.674, 14.743], [-2.862, 9.511, 14.603], [3.188, 9.974, 14.575], [0.235, 6.026, 15.251], [0.424, 13.636, 15.235], [2.59, 3.714, 15.972], [2.955, 12.135, 16.043], [-2.738, 7.344, 16.069], [2.384, 8.212, 16.007], [3.03, 13.671, 17.206], [1.831, 11.202, 17.126], [6.555, 16.649, 17.007], [5.62, 14.12, 17.154], [1.562, 15.728, 17.161], [0.412, 13.252, 17.123], [5.158, 18.603, 17.114], [4.178, 16.161, 17.061], [0.146, 17.593, 17.186], [-0.858, 15.226, 17.257], [3.683, 20.501, 17.136], [2.705, 18.093, 17.287], [4.403, 11.632, 17.069], [-2.286, 17.104, 17.261], [2.412, 22.561, 17.291], [1.173, 19.934, 17.137], [4.082, 14.67, 19.102], [2.983, 12.21, 19.105], [1.882, 9.767, 19.108], [6.521, 15.181, 19.118], [2.688, 16.636, 19.119], [1.549, 14.173, 19.12], [0.506, 11.763, 19.098], [5.13, 17.134, 19.044], [1.213, 18.584, 19.155], [0.206, 16.18, 19.141], [-0.969, 13.669, 19.083], [3.742, 19.112, 19.162], [-0.214, 20.542, 19.08], [-1.272, 18.123, 19.116], [-2.299, 15.679, 19.204], [2.24, 21.057, 19.09], [5.108, 15.673, 21.04], [4.045, 13.214, 21.04], [2.982, 10.754, 21.04], [1.919, 8.295, 21.04], [3.691, 17.64, 21.04], [2.628, 15.181, 21.04], [1.564, 12.722, 21.04], [0.501, 10.262, 21.04], [2.273, 19.608, 21.04], [1.21, 17.148, 21.04], [0.147, 14.689, 21.04], [-0.916, 12.23, 21.04], [0.856, 21.575, 21.04], [-0.208, 19.116, 21.04], [-1.271, 16.657, 21.04], [-2.334, 14.197, 21.04], [2.746, 13.705, 23.041], [1.682, 11.246, 23.041], [6.29, 16.657, 23.041], [5.226, 14.197, 23.041], [1.328, 15.673, 23.041], [0.265, 13.214, 23.041], [4.872, 18.624, 23.041], [3.809, 16.165, 23.041], [-0.09, 17.64, 23.041], [-1.153, 15.181, 23.041], [3.454, 20.592, 23.041], [2.391, 18.132, 23.041], [4.163, 11.738, 23.041], [-2.57, 17.148, 23.041], [2.037, 22.559, 23.041], [0.974, 20.1, 23.041]]}, "structure_relaxed_by_DFT": {"cell_angstrom": [[5.67, 7.87, 0.0], [-5.67, 7.87, 0.0], [0.0, 0.0, 28.541]], "elements": ["O", "O", "O", "O", "O", "O", "Ca", "Ca", "Sn", "Sn", "Sn", "Sn", "Ca", "Ca", "O", "O", "O", "O", "O", "O", "O", "O", "O", "O", "O", "O", "Ca", "Ca", "Sn", "Sn", "Sn", "Sn", "Ca", "Ca", "O", "O", "O", "O", "O", "O", "O", "O", "O", "O", "O", "O", "Ca", "Ca", "Sn", "Sn", "Sn", "Sn", "Ca", "Ca", "O", "O", "O", "O", "O", "O", "O", "O", "O", "O", "O", "O", "Ca", "Ca", "Sn", "Sn", "Sn", "Sn", "Ca", "Ca", "O", "O", "O", "O", "O", "O", "Ni", "Ni", "Ni", "Ni", "Ni", "Ni", "Ni", "Ni", "Ni", "Ni", "Ni", "Ni", "Ni", "Ni", "Ni", "Ni", "Ni", "Ni", "Ni", "Ni", "Ni", "Ni", "Ni", "Ni", "Ni", "Ni", "Ni", "Ni", "Ni", "Ni", "Ni", "Ni", "Ni", "Ni", "Ni", "Ni", "Ni", "Ni", "Ni", "Ni", "Ni", "Ni", "Ni", "Ni", "Ni", "Ni", "Ni", "Ni", "Ni", "Ni", "Ni", "Ni", "Ni", "Ni", "Ni", "Ni", "Ni", "Ni", "Ni", "Ni", "Ni", "Ni", "Ni", "Ni"], "positions_angstrom": [[-0.964, 11.722, 5.5], [-0.964, 3.852, 5.5], [-0.964, 7.945, 5.5], [4.706, 7.945, 5.5], [2.537, 5.898, 5.722], [-3.133, 5.898, 5.722], [0.12, 1.964, 6.239], [0.12, 9.834, 6.239], [-2.663, 7.784, 6.45], [3.008, 7.784, 6.45], [-2.663, 11.884, 6.45], [-2.663, 4.014, 6.45], [0.145, 13.769, 5.983], [0.145, 5.899, 5.983], [-3.16, 9.834, 6.548], [2.511, 9.834, 6.548], [1.186, 4.284, 7.424], [1.186, 12.154, 7.424], [1.186, 7.514, 7.425], [-4.485, 7.514, 7.425], [-1.792, 12.158, 8.237], [-1.792, 4.288, 8.237], [3.878, 7.512, 8.238], [-1.792, 7.512, 8.238], [-0.253, 9.835, 8.521], [-0.253, 1.965, 8.521], [2.519, 5.899, 9.153], [-3.151, 5.899, 9.153], [-5.653, 7.876, 9.113], [0.018, 7.876, 9.113], [0.017, 3.926, 9.112], [0.017, 11.796, 9.112], [-2.563, 9.836, 9.19], [3.108, 9.836, 9.19], [0.235, 5.901, 9.661], [0.235, 13.771, 9.661], [1.697, 3.507, 10.229], [1.697, 11.377, 10.229], [-3.973, 8.298, 10.229], [1.697, 8.298, 10.229], [-1.094, 11.374, 10.814], [-1.1, 3.489, 10.788], [-1.098, 8.298, 10.8], [4.594, 8.273, 10.832], [3.059, 5.907, 11.361], [-2.66, 5.894, 11.398], [0.3, 1.964, 11.839], [0.343, 9.84, 11.783], [-2.788, 7.892, 11.86], [2.89, 7.866, 11.894], [-2.779, 11.802, 11.905], [-2.781, 3.904, 11.852], [-0.206, 13.769, 12.053], [-0.215, 5.92, 12.022], [-3.06, 9.85, 12.401], [2.686, 9.818, 12.397], [1.252, 4.374, 13.114], [1.254, 12.05, 13.108], [1.227, 7.518, 13.084], [-4.403, 7.542, 13.159], [-1.575, 12.362, 13.482], [-1.543, 4.294, 13.462], [4.07, 7.452, 13.558], [-1.591, 7.417, 13.463], [-0.469, 9.828, 13.892], [-0.122, 1.958, 14.088], [2.581, 5.936, 14.496], [-3.081, 5.845, 14.305], [-5.725, 7.856, 14.845], [-0.036, 7.989, 14.711], [0.037, 3.923, 14.761], [-0.124, 11.681, 14.753], [-2.811, 9.505, 14.589], [3.12, 10.053, 14.568], [0.278, 5.999, 15.203], [0.399, 13.666, 15.142], [2.547, 3.713, 15.853], [2.942, 12.125, 15.918], [-2.741, 7.387, 15.969], [2.337, 8.241, 15.879], [3.004, 13.682, 17.161], [1.876, 11.251, 17.172], [6.536, 16.663, 17.037], [5.579, 14.124, 17.157], [1.567, 15.768, 17.131], [0.4, 13.229, 17.101], [5.176, 18.635, 17.145], [4.169, 16.191, 17.074], [0.102, 17.593, 17.165], [-0.833, 15.249, 17.257], [3.629, 20.51, 17.123], [2.692, 18.131, 17.261], [4.387, 11.671, 17.084], [-2.344, 17.104, 17.246], [2.42, 22.612, 17.254], [1.162, 19.955, 17.139], [4.088, 14.673, 19.104], [3.0, 12.225, 19.129], [1.91, 9.765, 19.129], [6.545, 15.18, 19.117], [2.693, 16.634, 19.12], [1.557, 14.19, 19.103], [0.517, 11.758, 19.123], [5.145, 17.14, 19.069], [1.213, 18.579, 19.156], [0.21, 16.201, 19.142], [-0.96, 13.667, 19.084], [3.742, 19.115, 19.158], [-0.2, 20.544, 19.097], [-1.258, 18.126, 19.116], [-2.278, 15.682, 19.205], [2.255, 21.045, 19.085], [5.131, 15.676, 21.067], [4.068, 13.217, 21.067], [3.005, 10.758, 21.067], [1.942, 8.298, 21.067], [3.714, 17.644, 21.067], [2.65, 15.184, 21.067], [1.587, 12.725, 21.067], [0.524, 10.266, 21.067], [2.296, 19.611, 21.067], [1.233, 17.152, 21.067], [0.17, 14.692, 21.067], [-0.894, 12.233, 21.067], [0.878, 21.579, 21.067], [-0.185, 19.119, 21.067], [-1.248, 16.66, 21.067], [-2.311, 14.2, 21.067], [2.768, 13.709, 23.068], [1.705, 11.249, 23.068], [6.312, 16.66, 23.068], [5.249, 14.201, 23.068], [1.351, 15.676, 23.068], [0.288, 13.217, 23.068], [4.895, 18.627, 23.068], [3.832, 16.168, 23.068], [-0.067, 17.644, 23.068], [-1.13, 15.184, 23.068], [3.477, 20.595, 23.068], [2.414, 18.136, 23.068], [4.186, 11.741, 23.068], [-2.547, 17.152, 23.068], [2.06, 22.562, 23.068], [0.996, 20.103, 23.068]]}, "notes_on_the_results": {"warnings": ["The ceramic's top, from which the height is taken, is at its highest O, and 0.43 Å above the bare face's. Of the atoms in its outer 1 Å, 4 of 6 O have risen by 0.31 to 0.43 Å, 4 of 4 Sn have risen by 0.12 to 0.25 Å, 2 of 6 O have sunk by 0.12 to 0.18 Å and 4 of 4 Ca have sunk by 0.21 to 0.75 Å.", "Relaxed from where they part, the two sides would give 2.70 J/m². The work to part is less, since a side lies lower when it's relaxed as it was first made."]}, "run_times": ["search of a film's placings with PET-MAD (144 atoms): 144 s on 16 vCPUs (AMD EPYC).", "r²SCAN+rVV10 relaxation of a slab (144 atoms): 578 s on 60 vCPUs (AMD EPYC).", "r²SCAN+rVV10 relaxation of a slab, 4 runs (64 to 80 atoms): 73 to 1,596 s each on 16 vCPUs (AMD EPYC, Intel Xeon).", "r²SCAN+rVV10 levels of a slab (144 atoms): 245 s on 60 vCPUs (AMD EPYC)."]}